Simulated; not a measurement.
{"material": "A free film of monoclinic (P2₁/c) ZrO2 with (110) faces, 8 layers of cations thick, at -1.5% biaxial strain, bare", "series": ["A free film of monoclinic (P2₁/c) ZrO2 with (110) faces, 8 layers of cations thick, bare. What changes is the strain.", "A free film of a compound in the phase monoclinic (P2₁/c) with (110) faces, 8 layers of cations thick, at -1.5% biaxial strain, bare. What changes is the compound.", "A free film of ZrO2 with faces that come from the fluorite cube's {110}, 8 layers of cations thick, at -1.5% biaxial strain, bare. What changes is the phase and its face."], "method": "Plane-wave PAW DFT in VASP 6.6.1, with static nuclei and a 600 eV cutoff, on a neutral periodic film of Zr16O32 with 14 Å of vacuum and a dipole correction. It was cut from the crystal's r²SCAN+rVV10 structure (indexed on a cell of 5.130, 5.234 and 5.291 Å at 90.0°, 99.1° and 90.0°), with a face of 5.212 × 7.218 Å at 96.4°. Energies are on a 2×1 k-mesh that is shifted off Γ. Levels are on a 2×2 one with Γ, which can miss a band's edge, and so are HSE06's energies, as differences from r²SCAN+rVV10's. One-shot HSE06 is HSE06's energy and levels on r²SCAN+rVV10's orbitals, without self-consistency. There is no vibrational energy, substrate or electrode. The learned potential PET-MAD, with an electrostatic term of ours, relaxed 237 arrangements of a face on 1 cut between the layers of cations, with the inside held, and then 10 whole films. It also relaxed 1 start made from the forms that like films take at another thickness or strain, in a smaller cell or in a like compound. With steps from PET-MAD, r²SCAN+rVV10 relaxed 1 structure. No larger cell was searched, and no other phase unless this film or a like one fell into it. Every atom was free, with no symmetry. The other functionals' values are single points on that structure and on its crystal's. By our own marks, a film keeps its phase if at most a twentieth of its middle layers' bonds break, as few are new, and as vectors they lie within 0.42 Å of the crystal's on average. A bond that moves by over 1.2 Å counts as broken.", "known_errors": ["r²SCAN+rVV10's bare surface energies, as means over Wulff shapes, against 17 measured on oxides, nearly all by calorimetry on powders: 28% off on average (our mark is 25%), and 7 are too large in size; the changes between them are 79% off (mark 50%), and 37 of 49 go the right way. This missed our marks. The measurements disagree too: monoclinic ZrO2 has 3.45 J/m² by its heat of solution (Radha et al., 2009), and 1.93 by that of adsorbing water (Drazin and Castro, 2015).", "r²SCAN+rVV10's shifts of the outer atoms, against 18 from diffraction on TiO2, Al2O3, MgO and ZnO: 64% off on average (our mark is 40%), and 12 are too large in size; 16 of 18 have the right sign. This missed our marks.", "The crystals' ionisation energies in HSE06, one-shot or self-consistent, against 9 from photoemission on oxides and GaN: 7% off on average (our mark is 10%), and 3 are too large in size; the changes between them are 71% off (mark 50%), and 24 of 27 go the right way. This missed our marks.", "A search with twice the effort, from another seed, found a lower form, by over 0.02 J/m², in 0 of 40 bare films that keep their phase. The largest gain was 0.00 J/m², or 0% of their mean surface energy.", "The records give the forms so found, but a film with no such start may have missed as much.", "In PBEsol, Quantum ESPRESSO's energies for each area differ from VASP's by 1.1% on average, in 82 of our bare films.", "On average over the 319 of our bare ZrO2 films that had both, one-shot HSE06 differs from self-consistent HSE06 by 0.2% in the energy for each area, +0.05 eV (+0.6%) in the ionisation energy and +0.12 eV (+2.4%) in the gap."], "thickness_at_the_crystal's_density_nm": 1.47, "r²SCAN+rVV10_phase": "Of the 78 bonds that its middle has as cut, it has broken 0, and it has made 0 new. As vectors they lie 0.11 Å from the crystal's. The coordination there is 6.7. So it keeps its phase.", "energies": {"about": "The film's energy over that of its crystal under the same strain, for the area of its two faces, so it's their mean.", "surface_energy_J_per_m2": {"r²SCAN+rVV10": 1.794, "r²SCAN": 1.562, "PBEsol": 1.433, "LDA": 1.626, "one-shot HSE06": 1.427, "HSE06": 1.424, "spread_as_percent_of_the_main_value": 21}, "the_compound's_usual_phase": "monoclinic (P2₁/c)", "the_film's_energy_over_that_phase's_crystal_meV_per_cation": {"r²SCAN+rVV10": 538.7, "r²SCAN": 479.0, "PBEsol": 430.5, "LDA": 470.9, "one-shot HSE06": 435.2, "HSE06": 434.7}, "its_own_crystal's_part_of_that_meV_per_cation": {"r²SCAN+rVV10": 15.5, "r²SCAN": 23.3, "PBEsol": 12.4, "LDA": -3.5, "one-shot HSE06": 19.0, "HSE06": 19.4}}, "r²SCAN+rVV10_stress": {"about": "The film's stress beyond its crystal's, as the mean of its two faces. It's positive where a face would shrink, and x is along the cell's first axis.", "surface_stress_N_per_m": {"xx": -3.77, "yy": 1.35, "xy": 0.44}, "the_crystal's_own_GPa": {"xx": -3.37, "yy": -6.42, "xy": -0.3}}, "levels_eV": {"the_top's_vacuum_over_the_bottom's": {"r²SCAN+rVV10": 0.0, "r²SCAN": 0.0, "PBEsol": 0.0, "LDA": 0.0, "HSE06": 0.0}, "about_the_edges": "Against the vacuum beside each face. The film's own edges are its last filled and first empty levels, wherever in the film they lie. The crystal's edges are those of the bulk, placed by the mean potential at the middle layers' cations, so they leave out surface states and confinement.", "the_film's_own_edges": {"r²SCAN+rVV10": {"top": {"ionisation_energy": 5.98, "electron_affinity": 1.83}, "bottom": {"ionisation_energy": 5.98, "electron_affinity": 1.83}, "gap": 4.14}, "one-shot HSE06": {"top": {"ionisation_energy": 6.73, "electron_affinity": 1.43}, "bottom": {"ionisation_energy": 6.72, "electron_affinity": 1.43}, "gap": 5.3}, "HSE06": {"top": {"ionisation_energy": 6.65, "electron_affinity": 1.48}, "bottom": {"ionisation_energy": 6.65, "electron_affinity": 1.48}, "gap": 5.17}}, "the_crystal's_edges": {"r²SCAN+rVV10": {"top": {"ionisation_energy": 6.19, "electron_affinity": 1.87}, "bottom": {"ionisation_energy": 6.19, "electron_affinity": 1.87}, "gap": 4.32}, "one-shot HSE06": {"top": {"ionisation_energy": 6.93, "electron_affinity": 1.44}, "bottom": {"ionisation_energy": 6.92, "electron_affinity": 1.43}, "gap": 5.49}, "HSE06": {"top": {"ionisation_energy": 6.85, "electron_affinity": 1.45}, "bottom": {"ionisation_energy": 6.85, "electron_affinity": 1.45}, "gap": 5.4}}}, "r²SCAN+rVV10_structure": {"about": "Coordinations are Hoppe's effective ones, with their weighted bond lengths. An anion's charge is Bader's, with its hydrogens'. A face's anions are those down to 1.2 Å under its outer layer of cations.", "space_group_within_0.05_A": "P-1", "its_cut_leaves_two_like_faces": true, "the_crystal": {"coordination": 6.8, "bond_A": 2.136, "bader_charge_e": 2.67, "anions": ["4 O on 3 cations at 2.09 Å, -1.31 e", "4 O on 4 cations at 2.19 Å, -1.36 e"]}, "layers_of_cations_from_the_top": {"coordination": [5.4, 6.5, 6.8, 6.7, 6.7, 6.8, 6.5, 5.4], "bond_A": [2.07, 2.128, 2.127, 2.131, 2.131, 2.127, 2.128, 2.07], "bader_charge_e": [2.59, 2.65, 2.67, 2.67, 2.67, 2.67, 2.65, 2.59]}, "spacings_between_them_A": [1.317, 2.272, 1.48, 2.18, 1.48, 2.272, 1.317], "their_changes_from_the_crystal's_percent": [-15.6, 7.6, -5.1, 3.3, -5.1, 7.6, -15.6], "each_face's_anions_and_any_foreign_ones_inside": {"top": ["1 O on 2 cations at 1.98 Å, -1.24 e", "4 O on 3 cations at 2.10 Å, -1.31 e"], "bottom": ["1 O on 2 cations at 1.98 Å, -1.25 e", "4 O on 3 cations at 2.10 Å, -1.31 e"]}, "cell_A": [[5.212, 0.0, 0.0], [-0.802, 7.174, 0.0], [0.0, 0.0, 27.2]], "fractional_positions": {"O": "0.4150 0.4877 0.7423; 0.9346 0.5043 0.7406; 0.5397 0.8982 0.7369; 0.0564 0.9832 0.7294; 0.7958 0.2260 0.6876; 0.3034 0.2958 0.6661; 0.9407 0.7139 0.6638; 0.4314 0.7050 0.6599; 0.5105 0.0079 0.6099; 0.0112 0.0234 0.6074; 0.6569 0.4105 0.6045; 0.1700 0.5022 0.5796; 0.8521 0.7367 0.5570; 0.3649 0.8380 0.5306; 0.0211 0.2189 0.5270; 0.5209 0.2294 0.5255; 0.5857 0.5302 0.4745; 0.0855 0.5407 0.4730; 0.7417 0.9217 0.4694; 0.2545 0.0229 0.4430; 0.9370 0.2575 0.4204; 0.4501 0.3489 0.3955; 0.0956 0.7361 0.3927; 0.5963 0.7517 0.3901; 0.6756 0.0546 0.3401; 0.1664 0.0455 0.3362; 0.8031 0.4641 0.3339; 0.3108 0.5334 0.3125; 0.0511 0.7763 0.2706; 0.5677 0.8609 0.2631; 0.1726 0.2552 0.2594; 0.6922 0.2717 0.2577", "Zr": "0.1250 0.2712 0.7289; 0.2157 0.7306 0.7240; 0.6585 0.4779 0.6812; 0.7318 0.9464 0.6749; 0.2042 0.7786 0.5983; 0.2941 0.2479 0.5907; 0.7398 0.9912 0.5434; 0.8208 0.4636 0.5368; 0.2857 0.2960 0.4632; 0.3669 0.7685 0.4566; 0.8127 0.5116 0.4093; 0.9026 0.9809 0.4017; 0.3753 0.8130 0.3252; 0.4486 0.2816 0.3188; 0.8916 0.0289 0.2760; 0.9822 0.4884 0.2711"}}, "run_times": ["a crystal's r²SCAN+rVV10 relaxation in VASP, with steps from PET-MAD, 2 runs (12 atoms): 274 to 475 s each on 16 vCPUs (AMD EPYC).", "a search of the faces with the learned potential PET-MAD, 2 runs (48 atoms): 91 to 157 s each on 16 vCPUs (AMD EPYC, Intel Xeon).", "a film's r²SCAN+rVV10 relaxation in VASP, with steps from PET-MAD (48 atoms): 367 s on 16 vCPUs (Intel Xeon).", "relaxations with the learned potential PET-MAD (48 atoms): 39 s on 8 vCPUs (AMD EPYC).", "a film's single points in VASP, in r²SCAN+rVV10, r²SCAN, PBEsol and the LDA, with Bader's charges by critic2 (48 atoms): 533 s on 16 vCPUs (AMD EPYC).", "a film's one-shot HSE06 single point in VASP, after one in r²SCAN+rVV10 (48 atoms): 559 s on 16 vCPUs (AMD EPYC).", "a film's HSE06 single point in VASP, after one in r²SCAN+rVV10 (48 atoms): 3,577 s on 32 vCPUs (Intel Xeon).", "a crystal's single points in VASP, in r²SCAN+rVV10, r²SCAN, PBEsol and the LDA, with Bader's charges by critic2, 2 runs (12 atoms): 163 to 184 s each on 8 vCPUs (AMD EPYC, Intel Xeon).", "a crystal's one-shot HSE06 single point in VASP, after one in r²SCAN+rVV10, 3 runs (12 atoms): 160 to 197 s each on 8 vCPUs (AMD EPYC, Intel Xeon).", "a crystal's HSE06 single point in VASP, after one in r²SCAN+rVV10, 3 runs (12 atoms): 1,028 to 1,750 s each on 32 vCPUs (AMD EPYC).", "a crystal's single points in VASP, in r²SCAN+rVV10, r²SCAN, PBEsol and the LDA, with Bader's charges by critic2 (12 atoms): 179 s on 16 vCPUs (AMD EPYC)."]}